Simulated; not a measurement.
{"formula": "FeNp2N3", "space_group": "Immm", "property": "Mössbauer parameters", "of": {"nucleus": "57Fe"}, "method": {"name": "r²SCAN", "program": "dft"}, "notes": ["The parameters are for atoms at rest. Velocities are for the γ ray of 14.41 keV. The splitting has the sign of eQVzz, for the excited level's tabulated quadrupole moment Q of +160 mb (Stone, IAEA, INDC(NDS)-0833, 2021).", "The isomer shift is against α-iron, at room temperature, from the density at the nucleus by a straight line that is fitted to the measured shifts of 37 sites. A negative field opposes the moment. The field's orbital and dipolar parts are left out. It isn't given as a value for a metal that is under two thirds Fe or has a platinum metal, since in our tests it was 8 to 20 T too small in FeNi, FePt and FeRh, so a small one can even have the wrong sign.", "Spin–orbit coupling is left out, which can move the gradients at and beside Np. In our tests it moved some heavy elements' by next to nothing, and Bi's in Bi₂Se₃ by over half.", "The gradients are those of the magnetic state, whose order, uneven filling of the orbitals or slight distortion can give a site a gradient or an asymmetry that the structure's symmetry forbids.", "The remaining notes are on the crystal's structure and ground state.", "A partly filled 5f shell has several states in r²SCAN, and a calculation can end in one that is up to 0.1 eV per atom above the lowest, with another gap and another ranking of the magnetic orders. In our tests, r²SCAN's volumes for metals with moments on uranium, plutonium or americium ran from 6% too small to 15% too large.", "The ground state's moments on neptunium are the spins alone, without the orbital moments that spin–orbit coupling brings. The real moments on neptunium, and their order, may be quite different, and in many such metals they vanish.", "DFT can miss strong correlation in the 5f bands of neptunium, so the real states at the Fermi level may be quite different.", "r²SCAN can give a metal moments that are too large, or that the real one lacks, and can choose the wrong order.", "r²SCAN puts the magnetic metals Cr, Fe and Co too low in energy beside many of their compounds, so this crystal's energy above the hull may be too high."], "structure": {"cell": {"a": 3.406, "b": 3.74, "c": 12.194}, "sites": [["Fe", "2a", 0, 0, 0], ["Np", "4i", 0, 0, 0.3553], ["N", "2d", 0.5, 0, 0.5], ["N", "4i", 0, 0, 0.1653]], "relaxed_in": "r²SCAN", "starting_structure": "a guess, made by putting other elements into another crystal's structure, and relaxing or resizing it with learned potentials"}, "values": {"sites": {"Fe": {"isomer_shift_mm_per_s": 0.13, "quadrupole_splitting_mm_per_s": 0.15, "Vzz_1e21_V_per_m2": 0.89, "asymmetry": 0.17, "Vzz_axis": "along a", "contact_hyperfine_field_T": null, "spin_moment_in_atomic_sphere_μB": 2.2}}}, "ground_state": {"method": "r²SCAN", "program": "dft", "energy_above_hull_meV_per_atom": 32, "magnetic_order": "ferrimagnetic"}, "notes_on_the_results": {"notes": ["At Fe, a coarser mesh of k-points changes the quadrupole splitting by 0.01 mm/s.", "At Fe the calculation gives a contact hyperfine field of −2.5 T.", "By Löwdin's projections, Fe's d orbitals hold 6.47 electrons, and dxy + dx²−y² − (dxz + dyz)/2 − dz² is −0.51, with z along the axis of Vzz. These counts move charge from anions to cations, so they compare only between sites with like neighbours, and to about 0.03 electron. A positive imbalance makes Vzz more positive, but uneven p orbitals, which aren't counted, often outweigh it."]}, "run_times": {"this_property": ["r²SCAN single point with electric field gradients, 2 runs (6 atoms, spin-polarised): 39 s (2,688 k-points) and 70 s (5,760 k-points) on 16 vCPUs (AMD EPYC).", "r²SCAN single point (6 atoms, 1,125 k-points, spin-polarised): 64 s on 4 vCPUs (AMD EPYC).", "Together these used 33 vCPU-minutes."]}}